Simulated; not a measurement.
{"formula": "Mg2IrSn", "space_group": "P6_3/mmc", "property": "plasma frequency and Fermi velocity", "method": {"name": "r²SCAN", "program": "The DFT code and BoltzTraP2 26.3.1", "known_error": "In our tests on 28 metals, its plasma frequencies missed the measured ones by 13% in the median and were mostly too high, most of all in the magnets Fe and FeSn, at 1.7 and 2.6 times the measured."}, "notes": ["BoltzTraP2 interpolated the bands from 680 irreducible k-points. The sums over the Fermi surface are at 300 K, without spin–orbit coupling. The plasma frequency is Drude's, unscreened. All electrons are taken to have one mean free path λ, which isn't calculated. Correlations that make electrons heavier are left out."], "structure": {"cell": {"a": 4.533, "c": 8.618}, "sites": [["Mg", "4f", "1/3", "2/3", 0.576], ["Ir", "2c", "1/3", "2/3", 0.25], ["Sn", "2b", 0, 0, 0.25]], "relaxed_in": "r²SCAN", "starting_structure": "a calculated one from the Open Quantum Materials Database"}, "values": {"plasma_frequency_eV": 4.83, "rms_fermi_velocity_1e5_m_per_s": 6.59, "resistivity_times_mean_free_path_1e-16_ohm_m2": 15.9, "lowest_plasma_frequency_eV": 2.39, "highest_plasma_frequency_eV": 5.67, "resistivity_times_mean_free_path_along_best_axis_1e-16_ohm_m2": 12.4, "resistivity_times_mean_free_path_along_worst_axis_1e-16_ohm_m2": 37.0}, "ground_state": {"method": "r²SCAN", "program": "dft", "energy_above_hull_meV_per_atom": 0, "magnetic_order": "none"}, "notes_on_the_results": {"notes": ["The plasma frequency is 5.67 eV in the ab plane and 2.39 along c, with a root mean square of 4.83. On their own k-mesh, these sums have 0.39 states per eV and atom at the Fermi level.", "The resistivity times λ is 12.4 × 10⁻¹⁶ Ω m² in the ab plane and 37.0 along c, with a harmonic mean of 15.9."]}, "run_times": {"this_property": ["r²SCAN single point with band energies, 2 runs (8 atoms, 405 k-points): 9 s (bands at 56 k-points) and 36 s (bands at 135 k-points) on 4 vCPUs (AMD EPYC).", "r²SCAN single point with band energies, 5 runs (8 atoms, 405 k-points): from 5 s (bands at 264 k-points) to 13 s (bands at 320 k-points) on 16 vCPUs (AMD EPYC), summing to 50 s.", "BoltzTraP2, band interpolation and Boltzmann transport, 4 runs (8 atoms): from 7 s (5 bands, 56 irreducible k-points) to 12 s (6 bands, 680 irreducible k-points) on 4 vCPUs (AMD EPYC), summing to 38 s.", "Together these used 19 vCPU-minutes."]}}